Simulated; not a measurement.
{"formula": "Ba2NiCoN2", "space_group": "Pmmm", "property": "electric field gradients and quadrupole couplings", "method": {"name": "r²SCAN", "program": "our DFT code", "known_error": "In our tests on 74 crystals, none a known magnet or with a U, 83 quadrupole couplings lay typically 10% from the measured ones, but small ones can be far off, and in four salts with nearly degenerate d orbitals Fe's Mössbauer splittings were mostly 1.6 to 3 times too large."}, "notes": ["The gradients are for atoms at rest. Vzz is the tensor's principal value of largest size. A coupling is the size of eQVzz/h, for the isotope's tabulated quadrupole moment Q (Stone, IAEA, INDC(NDS)-0833, 2021). A site's number counts its element's sites in the structure's order.", "The gradient at Ni is less sure than the known error says. In our repeats of gradients over 0.3 × 10²¹ V/m² that passed our other checks, our DFT code's and VASP's sizes differed by over a quarter at 17 of 48 sites of Ni and 12 of 44 of Ir, against 4% of all others.", "The gradients are those of the magnetic state, whose order, uneven filling of the orbitals or slight distortion can give a site a gradient or an asymmetry that the structure's symmetry forbids. Where it makes a site's atoms differ, the largest is given. An NQR line leaves out the hyperfine field of that order, which would split it.", "The remaining notes are on the crystal's structure and ground state.", "r²SCAN can give a metal moments that are too large, or that the real one lacks, and can choose the wrong order."], "caution": "Some of these results are doubtful; see the notes after them.", "values": {"sites": {"Ba": {"Vzz_1e21_V_per_m2": -25.4, "asymmetry": 0.01, "isotope": "137Ba", "quadrupole_coupling_size_MHz": 145, "highest_NQR_line_MHz": 72.5}, "Ni": {"Vzz_1e21_V_per_m2": -1.14, "asymmetry": 0.93, "isotope": "61Ni", "quadrupole_coupling_size_MHz": 4.47, "highest_NQR_line_MHz": 2.54}, "Co": {"Vzz_1e21_V_per_m2": -4.2, "asymmetry": 0.02, "Vzz_axis": "along b", "isotope": "59Co", "quadrupole_coupling_size_MHz": 42.6, "highest_NQR_line_MHz": 9.14}, "N1": {"Vzz_1e21_V_per_m2": -1.74, "asymmetry": 0.25, "isotope": "14N", "quadrupole_coupling_size_MHz": 0.859, "highest_NQR_line_MHz": 0.697}, "N2": {"Vzz_1e21_V_per_m2": 1.6, "asymmetry": 0.68, "isotope": "14N", "quadrupole_coupling_size_MHz": 0.789, "highest_NQR_line_MHz": 0.725}}}, "structure": {"cell": {"a": 3.638, "b": 3.607, "c": 8.563}, "sites": [["Ba", "2q", 0, 0, 0.2506], ["Ni", "1f", 0.5, 0.5, 0], ["Co", "1h", 0.5, 0.5, 0.5], ["N", "1b", 0.5, 0, 0], ["N", "1g", 0, 0.5, 0.5]], "relaxed_in": "r²SCAN", "starting_structure": "a calculated one from the Open Quantum Materials Database"}, "ground_state": {"method": "r²SCAN", "program": "our DFT code", "energy_above_hull_meV_per_atom": 85, "magnetic_order": "antiferromagnetic"}, "notes_on_the_results": {"notes": ["By Löwdin's projections, Co's d orbitals hold 7.67 electrons, and dxy + dx²−y² − (dxz + dyz)/2 − dz² is −0.57, with z along the axis of Vzz. These counts move charge from anions to cations, so they compare only between sites with like neighbours, and to about 0.03 electron. A positive imbalance makes Vzz more positive, but uneven p orbitals, which aren't counted, often outweigh it.", "At Ba, Ni, N1 and N2, a coarser mesh of k-points may change the gradient by up to a quarter, or by 0.04 × 10²¹ V/m² where it is small.", "Where the asymmetry is near 1, Vzz's sign and axis say little.", "The remaining notes are on the crystal's structure and ground state.", "Without a U, r²SCAN may turn an insulating nitride with moments into a metal: in our tests HSE06 opened a gap of over 0.3 eV in 12 of 40 such metals."]}, "run_times": {"this_property": ["Our DFT code, r²SCAN single point with electric field gradients, 2 runs (12 atoms, spin-polarised): 29 s (392 k-points) and 31 s (810 k-points) on 16 vCPUs.", "Our DFT code, r²SCAN single point (12 atoms, 400 k-points, spin-polarised): 31 s on 16 vCPUs (Intel Xeon).", "Together these used 24 vCPU-minutes."]}}